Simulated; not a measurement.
{"subject": "GaN with Ge on 2.08% of the Ga sites (9.2×10²⁰ cm⁻³)", "series": ["Dopants on 2.08% of the Ga sites of GaN (9.2×10²⁰ cm⁻³)", "Ge on Ga in GaN"], "host": {"name": "GaN", "space_group": "P6_3mc", "conventional_vectors_ang": {"a": [1.592, 2.757, 0.0], "b": [1.592, -2.757, 0.0], "c": [0.0, 0.0, -5.184]}, "about": "Its lattice was relaxed beforehand in our DFT code, with r²SCAN.", "conduction_edge_at": "Γ", "valence_edge_at": "Γ"}, "cell": {"about": "One neutral dopant in a periodic cell with the undoped lattice, so the dopants form an ordered array, all of them substitutional, with no pairs, clusters or compensating defects. It doesn't show whether so much can be dissolved, or how much of it would be active in a real sample. In particular, one neutral dopant can't form a negative DX centre by taking another's electron.", "formula": "Ga47N48Ge", "nearest_dopants_apart_ang": 10.4, "vectors_ang": [[0.0, 0.0, 10.369], [0.0, 11.029, 0.0], [-9.552, 5.515, 0.0]]}, "structure": {"method": "r²SCAN in VASP 6.6.1 (our patched build), on a k-mesh of 3×3×3, through Γ, with our own optimiser. PBEsol first relaxed 6 starts with no symmetry in a cell of 72 atoms: the dopant on its site, with its neighbours moved out or in, with a bond broken in either of two ways, and shaken. r²SCAN then relaxed the lowest few there, each with the symmetry that it nearly had, and the best once more with no symmetry and a bond stretched. The lowest, and up to three others that might be lower at this concentration, were then relaxed in this cell. A form with less symmetry is taken only if it's lower by about 0.03 eV. In r²SCAN, a dopant whose valence differs from the replaced atom's began with a moment, and unless one is given lost it, or was lower without it. A hybrid's own relaxation, which wasn't run, might trap a carrier that this leaves free.", "site": "Ga site, beside 4 N", "point_group": "3m", "keeps_the_site's_symmetry": true, "dopant's_move_ang": 0.0, "bonds_ang": ["N 1.885", "N 1.885", "N 1.885", "N 1.892"], "the_replaced_atom's_bonds_ang": ["N 1.946", "N 1.946", "N 1.946", "N 1.954"], "atoms_near_the_dopant_ang": ["Ge 0.000 0.000 0.000", "N 0.000 1.780 -0.622", "N -1.541 -0.890 -0.622", "N 1.541 -0.890 -0.622", "N 0.000 0.000 1.892", "Ga 0.000 1.859 2.591", "Ga -1.610 -0.929 2.591", "Ga 1.610 -0.929 2.591", "Ga 0.000 1.835 -2.614", "Ga -1.589 -0.917 -2.614", "Ga 1.589 -0.917 -2.614", "Ga -1.612 2.760 0.007", "Ga 3.197 0.016 0.007", "Ga 1.612 2.760 0.007", "Ga -1.584 -2.776 0.007", "Ga -3.197 0.016 0.007", "Ga 1.584 -2.776 0.007", "N 0.000 0.000 -3.240", "N -1.594 2.756 1.951", "N 3.184 0.002 1.951", "N 1.594 2.756 1.951", "N -1.590 -2.758 1.951", "N -3.184 0.002 1.951", "N 1.590 -2.758 1.951", "N 3.189 1.841 -0.644", "N 0.000 -3.682 -0.644", "N -3.189 1.841 -0.644"]}, "lattice_strain": {"method": "r²SCAN in VASP 6.6.1 (our patched build): the doped cell's stress, less the undoped cell's and corrected for the plane waves' cutoff and the forces left on its atoms, over the host's stiffness. This is the strain that would free the cell, to first order, averaged over the dopant's orientations. It includes the free carriers' own effect. The bands below are at the undoped lattice, and the gap's further change is the undoped host's under this strain, in r²SCAN.", "known_error": "Against measured lattices, for 17 dopants in Si, Ge, diamond, GaAs, GaSb and two oxides, the median error in the strain over the dopants' density was 0.25 Å³, or 9%, with every sign right, which passed our check. In those oxides, Nb's in SrTiO₃ was 1% too large, and Sn's in In₂O₃ 37% too small. It has no layered host.", "mean_linear_strain_percent": 0.131, "by_axis_percent": {"across c": 0.092, "along c": 0.208}, "linear_strain_over_the_dopants'_density_ang3": 1.43, "gap's_further_change_eV": -0.031}, "bands": {"method": "Each method is a self-consistent run in VASP 6.6.1 (our patched build) on the structure above, with a Gaussian smearing of 0.08 eV and no spin–orbit coupling. Our own script unfolds its orbitals by projecting them on the host's Bloch states. A doped cell's band edge is where most of the weight of the host's edge state has gone, so the dopant's own states may lie in the gap beyond it. Where the dopant splits degenerate states, an edge or valley is the mean of those that fold onto one k-point of the cell. Changes are from the same cell with no dopant, and an edge's own shift is against the mean potential at the cores of the host's atoms beyond the dopant's neighbours. A share on an atom is that of the weight within all the atoms' spheres. Carriers count as free where over half of their orbital (or 35%, if that gives a whole number of them) lies on the host's few states nearest the edge, or nearly all on its nearest dozen, and the edge itself holds some. Two filled orbitals that share one such state evenly count as one. The plane waves reach 430 eV, with the PAW files Ga_d_GW, Ge_d_GW and N_GW. The undoped host's Fermi surface for that many carriers comes from fine k-meshes of its primitive cell, in the same method, at 0 K, and gives the rigid bands' values. The unfolded band's shift and slope at one pair of k-points then give the values with the dopant, and those with the same carriers in a uniform background in its place. Those points lie away from the array's Bragg planes, on HSE06's surface for the nearest of 0.5, 1, 2 or 3 carriers in the cell. An ordered array also slows an orbital just by mixing in the host's states that it folds nearby, as a random alloy wouldn't. So the slope is divided by that which the same mixture of up to 14 of the nearest would have in the rigid bands. The Fermi level and the edges keep the array's repulsion between those states, except among nearly level ones, whose mean is taken. The optical mass is ne²/ε₀ωp², with ωp unscreened, so a measured plasma edge lies lower by about √ε∞. It has no enhancement by phonons. None of these functionals has the carriers' dynamical screening, which narrows a real doped crystal's gap, and only the hybrid has part of their exchange. The absorption edge is the lowest vertical transition that the carriers don't block, whether or not it's allowed, with no excitons or band tails. The band that holds no carriers is taken to shift as its edge does. The array folds host states near the conduction edge onto each other, and the dopant's self-consistent potential mixes them. The scattering potential is the root-mean-square matrix element between those that first become nearly level, about 1.21 eV from the edge and 0.61 Å⁻¹ apart, times the cell's volume. Where a second band is nearly level at the same wavevector, the mean includes the element with it too, which may be zero by symmetry. In the Born approximation the rate of scattering between them goes as its square. It isn't a mobility, and says nothing of scattering between other states. It's left out where the dopant mixes them strongly with further levels.", "known_error": "The masses missed our check against measured plasma energies: for 10 pairs of host and dopant, HSE06's median error was 32%, and the meta-GGAs' 19 to 34%. In HSE06, Mo in In₂O₃ got no mass, and counts as a miss. P in Ge was within 1%, Sn in In₂O₃ about 10% too light, C in GaAs 45% too heavy, and Nb in SrTiO₃ 65% too light. Two labs' masses for Al in ZnO themselves differ by a factor of 1.8. The rise of the absorption edge, or of the Fermi level over the valence edge, missed our check: for 10 donors in oxides and GaN, HSE06's was always above the measured one, by a median of 0.24 eV, or 82%, and the meta-GGAs' by 0.23 to 0.29 eV. It had the right order in 39 of the 41 pairs of one lab's samples that differ by over 0.05 eV. The gap's narrowing by carriers missed our check: for Si in β-Ga₂O₃ and Zn in GaAs, HSE06 gave only about 12% of that inferred from measurements, and the meta-GGAs about 5%. In our tests on F in ZnO and Al in Si, a cutoff of 620 eV with finer grids moved the meta-GGAs' change of gap, Fermi level and mass by at most 1%. For Al in 54 atoms of Si, a finer k-mesh moved HSE06's by 3%, 1% and under 1%. The array's shape matters. For 147 dopants in two shapes of cell, scaled to one concentration, r²SCAN's change of gap differed by a median of 0.012 eV (28% of it), and for one in ten by over 0.04 eV, or more than its own size. Between two shapes of cell, for 120 donors and acceptors in r²SCAN, the dopant's effect on the Fermi level differed by a median of 0.006 eV (2% of its depth), and for one in ten by over 0.04 eV (9%). Its effect on the mass differed by under 4% of the mass for nine in ten.", "HSE06, a screened hybrid": {"k_mesh": "2×2×2, shifted off Γ", "spin": "It was run without spin.", "outcome": "Each dopant gives 1 free electron to the host's conduction band, or 9.2×10²⁰ cm⁻³.", "undoped_gap_eV": 3.197, "gap_change_eV": -0.127, "conduction_edge": {"shift_eV": -0.166, "weight_kept_percent": 99, "on_the_dopant_percent": 1.6}, "valence_edge": {"shift_eV": -0.039, "weight_kept_percent": 98, "on_the_dopant_percent": 0.2}, "free_electrons": {"with_the_dopant": {"fermi_level_above_the_conduction_edge_eV": 1.179, "fermi_level_above_the_valence_edge_eV": 4.248, "absorption_edge's_rise_eV": 1.213, "optical_mass_in_electron_masses": 0.399, "unscreened_plasma_energy_eV": 1.78}, "undoped_in_a_uniform_background": {"gap_change_eV": -0.102, "fermi_level_above_the_conduction_edge_eV": 1.187, "absorption_edge's_rise_eV": 1.246, "optical_mass_in_electron_masses": 0.398, "unscreened_plasma_energy_eV": 1.78}, "undoped_with_rigid_bands": {"fermi_level_above_the_conduction_edge_eV": 1.159, "absorption_edge's_rise_eV": 1.32, "optical_mass_in_electron_masses": 0.406, "optical_mass_by_axis": {"across c": 0.423, "along c": 0.375}, "unscreened_plasma_energy_eV": 1.76, "states_at_the_fermi_level_per_eV_cm3": 1.6e+21}}, "band_at_the_fermi_surface": {"slope_over_the_undoped_band's": 1.02, "with_only_the_seven_nearest_put_down_to_the_array": 1.01, "with_the_array's_own_slowing": 1.0, "weight_kept_percent": 97, "on_the_dopant_percent": 2.0, "mostly_in_its_shell": "s", "on_the_replaced_atom_when_undoped_percent": 0.7}, "scattering_potential_for_electrons_eV_ang3": 72.0}, "r²SCAN, a meta-GGA": {"k_mesh": "3×3×3, through Γ", "spin": "It was run without spin.", "outcome": "Each dopant gives 1 free electron to the host's conduction band, or 9.2×10²⁰ cm⁻³.", "undoped_gap_eV": 2.326, "gap_change_eV": -0.045, "conduction_edge": {"shift_eV": -0.084, "weight_kept_percent": 99, "on_the_dopant_percent": 1.6}, "valence_edge": {"shift_eV": -0.039, "weight_kept_percent": 98, "on_the_dopant_percent": 0.1}, "free_electrons": {"with_the_dopant": {"fermi_level_above_the_conduction_edge_eV": 1.168, "fermi_level_above_the_valence_edge_eV": 3.449, "absorption_edge's_rise_eV": 1.277, "optical_mass_in_electron_masses": 0.421, "unscreened_plasma_energy_eV": 1.73}, "undoped_in_a_uniform_background": {"gap_change_eV": -0.017, "fermi_level_above_the_conduction_edge_eV": 1.177, "absorption_edge's_rise_eV": 1.313, "optical_mass_in_electron_masses": 0.419, "unscreened_plasma_energy_eV": 1.74}, "undoped_with_rigid_bands": {"fermi_level_above_the_conduction_edge_eV": 1.173, "absorption_edge's_rise_eV": 1.326, "optical_mass_in_electron_masses": 0.42, "optical_mass_by_axis": {"across c": 0.437, "along c": 0.388}, "unscreened_plasma_energy_eV": 1.73, "states_at_the_fermi_level_per_eV_cm3": 1.7e+21}, "rigid_bands'_change_with_spin_orbit_coupling": {"fermi_level's_depth_eV": 0.0, "optical_mass_percent": 0}}, "band_at_the_fermi_surface": {"slope_over_the_undoped_band's": 1.0, "with_only_the_seven_nearest_put_down_to_the_array": 0.99, "with_the_array's_own_slowing": 0.98, "weight_kept_percent": 97, "on_the_dopant_percent": 2.1, "mostly_in_its_shell": "s", "on_the_replaced_atom_when_undoped_percent": 0.7}, "scattering_potential_for_electrons_eV_ang3": 65.0}, "TASK, a meta-GGA made for band gaps": {"k_mesh": "3×3×3, through Γ", "spin": "It was run without spin.", "outcome": "Each dopant gives 1 free electron to the host's conduction band, or 9.2×10²⁰ cm⁻³.", "undoped_gap_eV": 2.979, "gap_change_eV": -0.062, "conduction_edge": {"shift_eV": -0.101, "weight_kept_percent": 99, "on_the_dopant_percent": 1.7}, "valence_edge": {"shift_eV": -0.04, "weight_kept_percent": 98, "on_the_dopant_percent": 0.1}, "free_electrons": {"with_the_dopant": {"fermi_level_above_the_conduction_edge_eV": 1.15, "fermi_level_above_the_valence_edge_eV": 4.068, "absorption_edge's_rise_eV": 1.245, "optical_mass_in_electron_masses": 0.407, "unscreened_plasma_energy_eV": 1.76}, "undoped_in_a_uniform_background": {"gap_change_eV": -0.034, "fermi_level_above_the_conduction_edge_eV": 1.161, "absorption_edge's_rise_eV": 1.284, "optical_mass_in_electron_masses": 0.405, "unscreened_plasma_energy_eV": 1.77}, "undoped_with_rigid_bands": {"fermi_level_above_the_conduction_edge_eV": 1.155, "absorption_edge's_rise_eV": 1.311, "optical_mass_in_electron_masses": 0.406, "optical_mass_by_axis": {"across c": 0.425, "along c": 0.373}, "unscreened_plasma_energy_eV": 1.76, "states_at_the_fermi_level_per_eV_cm3": 1.6e+21}}, "band_at_the_fermi_surface": {"slope_over_the_undoped_band's": 1.0, "with_only_the_seven_nearest_put_down_to_the_array": 0.99, "with_the_array's_own_slowing": 0.98, "weight_kept_percent": 97, "on_the_dopant_percent": 2.4, "mostly_in_its_shell": "s", "on_the_replaced_atom_when_undoped_percent": 0.8}, "scattering_potential_for_electrons_eV_ang3": 73.0}, "LAK, a meta-GGA made for gaps and bonding": {"k_mesh": "3×3×3, through Γ", "spin": "It was run without spin.", "outcome": "Each dopant gives 1 free electron to the host's conduction band, or 9.2×10²⁰ cm⁻³.", "undoped_gap_eV": 2.7, "gap_change_eV": -0.048, "conduction_edge": {"shift_eV": -0.085, "weight_kept_percent": 99, "on_the_dopant_percent": 1.7}, "valence_edge": {"shift_eV": -0.037, "weight_kept_percent": 98, "on_the_dopant_percent": 0.1}, "free_electrons": {"with_the_dopant": {"fermi_level_above_the_conduction_edge_eV": 1.129, "fermi_level_above_the_valence_edge_eV": 3.781, "absorption_edge's_rise_eV": 1.233, "optical_mass_in_electron_masses": 0.42, "unscreened_plasma_energy_eV": 1.73}, "undoped_in_a_uniform_background": {"gap_change_eV": -0.016, "fermi_level_above_the_conduction_edge_eV": 1.137, "absorption_edge's_rise_eV": 1.273, "optical_mass_in_electron_masses": 0.419, "unscreened_plasma_energy_eV": 1.74}, "undoped_with_rigid_bands": {"fermi_level_above_the_conduction_edge_eV": 1.134, "absorption_edge's_rise_eV": 1.285, "optical_mass_in_electron_masses": 0.419, "optical_mass_by_axis": {"across c": 0.436, "along c": 0.389}, "unscreened_plasma_energy_eV": 1.74, "states_at_the_fermi_level_per_eV_cm3": 1.7e+21}}, "band_at_the_fermi_surface": {"slope_over_the_undoped_band's": 1.0, "with_only_the_seven_nearest_put_down_to_the_array": 0.99, "with_the_array's_own_slowing": 0.98, "weight_kept_percent": 97, "on_the_dopant_percent": 2.2, "mostly_in_its_shell": "s", "on_the_replaced_atom_when_undoped_percent": 0.8}, "scattering_potential_for_electrons_eV_ang3": 68.0}, "agreement": "The methods agree on the number of free carriers. At the undoped lattice the gap narrows in HSE06, r²SCAN, TASK and LAK. Against the rigid bands', the optical mass changes by no more than 8% in HSE06, r²SCAN, TASK and LAK."}, "run_times": ["PBEsol relaxation of a doped cell in VASP, 6 runs (72 atoms): 195 to 333 s each on 8 vCPUs (AMD EPYC, Intel Xeon).", "r²SCAN relaxation of a doped cell in VASP, 4 runs (72 to 96 atoms): 1,233 to 4,435 s each on 32 vCPUs (AMD EPYC, Intel Xeon).", "r²SCAN bands of the doped cell in VASP (96 atoms): 688 s on 32 vCPUs (AMD EPYC).", "r²SCAN bands of the undoped cell in VASP (96 atoms): 757 s on 32 vCPUs (AMD EPYC).", "r²SCAN bands of the undoped cell with carriers in a uniform background in VASP (96 atoms): 861 s on 32 vCPUs (AMD EPYC).", "TASK bands of the doped cell in VASP (96 atoms): 916 s on 32 vCPUs (AMD EPYC).", "TASK bands of the undoped cell in VASP (96 atoms): 1,838 s on 32 vCPUs (AMD EPYC).", "TASK bands of the undoped cell with carriers in a uniform background in VASP (96 atoms): 839 s on 32 vCPUs (AMD EPYC).", "LAK bands of the doped cell in VASP (96 atoms): 1,020 s on 32 vCPUs (AMD EPYC).", "LAK bands of the undoped cell in VASP (96 atoms): 771 s on 32 vCPUs (AMD EPYC).", "LAK bands of the undoped cell with carriers in a uniform background in VASP (96 atoms): 876 s on 32 vCPUs (AMD EPYC).", "HSE06 bands of the doped cell in VASP (96 atoms): 8,537 s on 32 vCPUs (AMD EPYC).", "HSE06 bands of the undoped cell in VASP (96 atoms): 7,916 s on 32 vCPUs (AMD EPYC).", "HSE06 bands of the undoped cell with carriers in a uniform background in VASP (96 atoms): 8,756 s on 32 vCPUs (AMD EPYC).", "r²SCAN stress of the doped cell in VASP (96 atoms): 1,264 s on 32 vCPUs (AMD EPYC).", "r²SCAN stress of the undoped cell in VASP (96 atoms): 964 s on 32 vCPUs (AMD EPYC)."]}